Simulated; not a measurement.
{"formula": "Ba5ScSe6", "space_group": "C2/m", "property": "relaxed structure and formation energy", "method": {"name": "r²SCAN+rVV10", "program": "dft"}, "notes": ["A learned potential took the relaxation's first steps, and DFT finished it. No distortion of lower symmetry was looked for, except any that an order of spins or orbitals brings, so the crystal may be unstable against one.", "The hull is built from a list of measured and predicted phases of these elements, in the same method. Most of those were relaxed by a learned potential and then loosely by DFT, which in a few left the potential's cell as it was.", "In our tests the cohesive energies of 22 transition metals missed by 0.4 eV per atom on average, and a compound carries its elements' errors in proportion.", "The states at the Fermi level are averaged over about 0.1 eV.", "A label such as Ba1 counts that element's sites, in the structure's order.", "The formation energy is relative to bcc Ba, hcp Sc (ferromagnetic in r²SCAN+rVV10, unlike the real metal; the moments lower that metal by about 40 meV per Sc atom) and trigonal Se.", "Our list of phases has no other structure of this formula, so none was compared."], "values": {"formation_energy_eV_per_atom": -2.219, "energy_above_hull_meV_per_atom": 88, "cohesive_energy_eV_per_atom": 4.85, "band_gap_eV": 0.0, "states_at_fermi_level_per_eV_per_atom": 0.27, "unenhanced_sommerfeld_coefficient_mJ_per_K2_per_mol_of_atoms": 0.63, "density_g_per_cm3": 5.12, "volume_Å3_per_atom": 32.57, "magnetic_order": "none", "dimensions_of_bonding": 3, "is_polar": false, "nearest_neighbours_Å": {"Sc–Se": 2.87, "Ba–Se": 3.2}, "neighbours": {"Ba1": "6 Se (4 at 3.20 and 2 at 3.51 Å) [BaSe₆ octahedron, angles 79 to 101°]", "Ba2": "6 Se (2 at 3.21, 2 at 3.22 and 2 at 3.45 Å) [BaSe₆ octahedron, angles 78 to 96°]", "Ba3": "6 Se at 3.23 Å [BaSe₆ octahedron, angles 78 to 96°]", "Sc": "6 Se (4 at 2.87 and 2 at 2.89 Å) [ScSe₆ octahedron]", "Se1": "1 Sc at 2.89 Å and 5 Ba (2 at 3.22, 2 at 3.23 and 1 at 3.51 Å)", "Se2": "1 Sc at 2.87 Å and 5 Ba at 3.20 to 3.45 Å"}, "lowest_mixture_of_other_formulas": [{"formula": "BaSe", "space_group": "Fm-3m", "share_of_atoms": 0.833, "formation_energy_eV_per_atom": -2.395, "structure_is_from": "the Materials Project"}, {"formula": "ScSe", "space_group": "P6_3/mmc", "share_of_atoms": 0.167, "formation_energy_eV_per_atom": -1.866, "structure_is_by_analogy": true}], "energy_above_that_mixture_meV_per_atom": 88}, "structure": {"cell": {"a": 7.846, "b": 13.549, "c": 7.807, "beta": 109.67}, "sites": [["Ba", "2a", 0, 0, 0], ["Ba", "4g", 0, 0.3277, 0], ["Ba", "4h", 0, 0.1653, 0.5], ["Sc", "2d", 0, 0.5, 0.5], ["Se", "4i", 0.2802, 0, 0.7314], ["Se", "8j", 0.2249, 0.3503, 0.7268]], "relaxed_in": "r²SCAN+rVV10", "before_relaxation": {"source": "a calculated one from the Alexandria database", "space_group": "C2/m", "cell": {"a": 7.932, "b": 13.706, "c": 7.901, "beta": 109.7}, "sites": [["Ba", "2a", 0, 0, 0], ["Ba", "4g", 0, 0.3288, 0], ["Ba", "4h", 0, 0.1655, 0.5], ["Sc", "2d", 0, 0.5, 0.5], ["Se", "4i", 0.2804, 0, 0.7299], ["Se", "8j", 0.2247, 0.3505, 0.7268]]}}, "notes_on_the_results": {"notes": ["Through their 6 Se, Ba1 and Ba2 each share edges with 10 Ba and 2 Sc, and corners with 4 Ba (Ba–Se–Ba 168 to 169°) and 2 Sc. Through its 6 Se, Ba3 shares edges with 9 Ba and 3 Sc, and corners with 6 Ba (Ba–Se–Ba 168 to 169°). Through its 6 Se, Sc shares edges with 12 Ba, and corners with 6 Ba.", "The ScSe in the mixture lies 33 meV per atom below a measured form, which is in space group Fm-3m (COD 1537916).", "No lower state came from starting with parallel spins.", "Its Fermi level lies about 0.5 eV above a gap of about 2.0 eV, with 1 electron between them for every 12 atoms."], "on_the_method": {"known_error": "On compounds with a large volume per atom in our tests, it missed measured formation enthalpies by 0.06 eV per atom and volumes by 1.7% on average. Its competing phases and elements may have used any of our builds. Put on one zero, their energies agreed within 0.13 meV per atom in nine of ten, but about one magnetic run in fifty ended in another state."}}, "run_times": {"relaxation_and_ground_state": ["The learned potential PET-MAD, first guess at the structure, which DFT may not use (12 atoms): 17 s on 4 vCPUs (AMD EPYC).", "r²SCAN+rVV10 single point (12 atoms, 3×3×3 k-mesh, spin-polarised): 16 s on 4 vCPUs (Intel Xeon).", "r²SCAN+rVV10 single point, 4 runs (12 atoms): from 4 s (100 k-points, light settings) to 32 s (294 k-points) on 16 vCPUs, summing to 53 s.", "r²SCAN+rVV10 relaxation (12 atoms, 96 k-points, 5 steps): 15 s on 16 vCPUs (AMD EPYC).", "r²SCAN+rVV10 single point with band energies (12 atoms, 5×5×5 k-mesh, bands at 185 k-points): 39 s on 16 vCPUs (Intel Xeon).", "Together these used 31 vCPU-minutes."]}}